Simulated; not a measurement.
{"formula": "CuZn2AlSe4", "space_group": "I-42m", "property": "effective masses", "method": {"name": "r²SCAN without spin–orbit coupling or phonons, as the bare bands' conductivity masses, averaged over each edge's carriers at 300 K", "program": "The DFT code and BoltzTraP2 26.3.1", "known_error": "In our tests against HSE06 with spin–orbit coupling, r²SCAN's mean masses were 8% off for the electrons of 12 semiconductors and 13% off for the holes of nine, which were mostly too light."}, "notes": ["A carrier's mass is the harmonic mean over directions.", "The distance to the next band is the least at one k-point, among the states within 0.1 eV of the edge.", "The remaining notes are on the crystal's structure and ground state.", "r²SCAN puts Cu's and Ag's filled d levels too high, so such a compound's gap is typically 0.6 to 1.1 eV too narrow, and can close."], "values": {"electron_mass_mₑ": 0.15, "electron_masses_by_direction_mₑ": {"in the ab plane": 0.15, "along c": 0.15}, "electron_density_of_states_mass_mₑ": 0.14, "effective_density_of_conduction_states_at_300_K_per_cm3": 1.3e+18, "conduction_bottom_at": "Γ", "distance_to_the_next_conduction_band_eV": 0.99, "hole_mass_mₑ": 1.0, "hole_masses_by_direction_mₑ": {"in the ab plane": 1.2, "along c": 0.79}, "hole_density_of_states_mass_mₑ": 1.1, "effective_density_of_valence_states_at_300_K_per_cm3": 2.9e+19, "valence_top_at": "Γ", "distance_to_the_next_valence_band_eV": 0.05}, "structure": {"cell": {"a": 5.631, "c": 11.186}, "sites": [["Cu", "2a", 0, 0, 0], ["Zn", "4d", 0, 0.5, 0.25], ["Al", "2b", 0, 0, 0.5], ["Se", "8i", 0.2486, 0.2486, 0.3782]], "relaxed_in": "r²SCAN", "starting_structure": "a calculated one, made by putting other elements into a structure from the Materials Project or the Crystallography Open Database and relaxing it with the learned potential PET-OMat"}, "ground_state": {"method": "r²SCAN", "program": "dft", "energy_above_hull_meV_per_atom": 0, "magnetic_order": "none"}, "run_times": {"this_property": ["r²SCAN single point with band energies, 2 runs (8 atoms, 75 k-points): 11 s (bands at 38 k-points) and 15 s (bands at 64 k-points) on 4 vCPUs (AMD EPYC).", "r²SCAN single point with band energies, 4 runs (8 atoms, 75 k-points): from 11 s (bands at 172 k-points) to 24 s (bands at 320 k-points) on 16 vCPUs, summing to 75 s.", "BoltzTraP2, band interpolation and Boltzmann transport (8 atoms, 4 bands, 500 irreducible k-points): 20 s on 4 vCPUs (AMD EPYC).", "Together these used 23 vCPU-minutes."]}}